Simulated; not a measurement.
{"formula": "Y3Mg3AgZn2", "space_group": "P-62m", "property": "optical response and colour of a metal", "method": {"name": "r²SCAN", "program": "dft", "known_error": "In our tests on 21 metals, its reflectance near 633 nm missed the measured one by 4 percentage points in the median, but by 19 to 28 in copper, TiN and AuAl₂, and in an earlier test by 38 in VN."}, "notes": ["The spectrum is that of independent particles, without local fields or spin–orbit coupling. The free electrons' damping isn't calculated, but taken as 0.1 eV. The transitions between bands are smeared by 0.1 eV, and their lifetimes, which would smooth peaks and dips, are left out.", "A reflectance is a flat surface's at normal incidence, and the colour is that of its mirror reflection in daylight. They and ε are means over polarisations. The film is free-standing and has that mean ε, and the sunlight is AM1.5G. The sphere is far smaller than the wavelength, and a value for a range is a mean over photon energy. The dip is the lowest clear local minimum from 390 to 750 nm, and its place is only rough.", "The lowest plasmon is taken as the first energy at which ε₁ rises through zero with an ε₂ under 2, or under 5 if that zero is sharp. The strongest peak of energy loss can lie far higher."], "structure": {"cell": {"a": 7.586, "c": 4.143}, "sites": [["Y", "3f", 0.4145, 0, 0], ["Mg", "3g", 0.7525, 0, 0.5], ["Ag", "1a", 0, 0, 0], ["Zn", "2d", "1/3", "2/3", 0.5]], "relaxed_in": "r²SCAN", "starting_structure": "a calculated one from the Open Quantum Materials Database"}, "values": {"unscreened_plasma_energy_of_free_electrons_eV": 3.57, "least_unscreened_plasma_energy_over_polarisations_eV": 2.74, "polarisation_of_plasmon_and_onset": "along c", "lowest_plasmon_eV": 3.77, "interband_onset_eV": null, "width_of_clear_window_above_plasmon_eV": 0.0, "reflectance_percent": {"450 nm": 56, "550 nm": 69, "633 nm": 70, "650 nm": 69}, "permittivity_at_633_nm": {"ε1": -14, "ε2": 20}, "dip_in_reflectance": {"wavelength_nm": 490, "reflectance_percent": 54}, "interband_ε2": {"0.5 eV": 70, "0.75 eV": 34, "1 eV": 27, "1.25 eV": 24, "1.5 eV": 24, "2 eV": 18, "3 eV": 7.8, "5 eV": 5.9}, "plasmonic_quality_−ε1/ε2_at_633_nm": 0.72, "colour_CIELAB": {"L*": 85, "a*": 2, "b*": 10, "C*": 10}, "sunlight_absorbed_by_an_opaque_piece_percent": 36, "daylight_through_a_10_nm_film_percent": 32, "width_of_hyperbolic_range_eV": 0.0, "absorption_of_a_small_sphere_in_water_um2_per_um3": {"400 to 700 nm": 23, "700 to 1350 nm": 5.5}, "mean_interband_ε2_from_800_to_2500_nm": 32}, "ground_state": {"method": "r²SCAN", "program": "dft", "energy_above_hull_meV_per_atom": 0, "magnetic_order": "none"}, "notes_on_the_results": {"notes": ["The free electrons' plasma energy is 3.57 eV (2.7 across c and 4.8 along c). The plasmon is given for light polarised along c, where the crystal conducts best. With the transitions between bands, the lowest plasmon lies at 3.77 eV, where that polarisation's ε₁ rises through zero and ε₂, with the free electrons' part, is 3.8. With such a loss a zero counts only if its width is under a fifth of its energy, and this one's width is 0.65 eV. By axis, the lowest plasmons are: none under 8 eV (a zero at 3.86 eV is too damped) across c and 3.77 eV along c.", "Up to 8 eV, the mean ε₂ of the transitions between bands has a local peak of 7.6 at 4.7 eV. For light polarised along c, the ε₂ of the transitions between bands is already over 1 at 0.3 eV, the lowest energy that is looked at, so no onset is given. It is over 1 at the plasmon, so no clear window, in which it would stay under 1, opens there.", "Between 0.5 and 5 eV, a small sphere of it in water absorbs with its most prominent peak at 3.51 eV, where its cross-section for each volume is 96 μm² per μm³ and ε is −2.9 + 3.4i for the polarisation that absorbs most. The sphere's plasmon needs ε₁ near −3.5 and a small ε₂.", "From 3.78 eV to 3.85 eV, ε₁ is negative for one polarisation and positive for another. But to count as hyperbolic it has to be larger in size than ε₂ in both, and no such range is 0.05 eV wide. Within that stretch it comes nearest at 3.81 eV, where ε is −0.45 + 3.2i across c and 0.49 + 3.8i along c."]}, "run_times": {"this_property": ["r²SCAN single point with independent-particle optics (9 atoms, 396 k-points, 74 empty bands): 11 min on 4 vCPUs (AMD EPYC)."]}}